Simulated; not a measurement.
{"formula": "MoN2", "space_group": "P-6m2", "property": "band gap under pressure", "method": {"name": "r²SCAN, from cells of slightly less and more volume with the shape and atoms relaxed, at 0 K", "program": "dft", "known_error": "In our tests of r²SCAN on nine mostly stiff crystals without moments, the gap's dE/d ln V was on average 1.0 eV from the measured one and its dE/dP 7 meV per GPa, though a soft crystal's error per GPa can be many times that."}, "caution": "The crystal's structure or ground state is in some doubt; see the notes after the results.", "values": {"gap_slope_with_pressure_meV_per_GPa": 7.5, "gap_slope_with_log_volume_eV": -2.54, "least_direct_gap_slope_with_log_volume_eV": -3.12, "hydrostatic_bulk_modulus_GPa": 337}, "measured": ["Measured on MoN2 (3-layer polytype, R3m): bulk modulus 77 GPa (powder, 300 K, synchrotron XRD in diamond-anvil cell)."], "structure": {"cell": {"a": 2.906, "c": 3.876}, "sites": [["Mo", "1a", 0, 0, 0], ["N", "2h", "1/3", "2/3", 0.3205]], "relaxed_in": "r²SCAN", "starting_structure": "a calculated one from the Open Quantum Materials Database"}, "ground_state": {"method": "r²SCAN", "program": "dft", "energy_above_hull_meV_per_atom": 41, "band_gap_eV": 1.04, "magnetic_order": "none"}, "notes_on_the_results": {"notes": ["With 2% less and more volume (steps of 0.02 in ln V), and the shape and atoms relaxed, the pressure changes by +7.03 and −6.45 GPa, which is a bulk modulus of 337 GPa. Each 1% of volume changes a by 0.41% and c by 0.18%.", "The r²SCAN gap changes by +52 meV when squeezed and by −50 meV when stretched, so dE/d ln V is −2.54 eV and dE/dP is 7.5 meV per GPa.", "The least direct gap changes by +62 meV when squeezed and by −63 meV when stretched, so its dE/d ln V is −3.12 eV and its dE/dP is 9.3 meV per GPa.", "The remaining notes are on the crystal's structure and ground state.", "Another structure of this formula, one built by analogy in space group P6_3/mmc, lies 10 meV per atom below the crystal.", "At its size, the gap in r²SCAN is typically 20 to 40% too narrow, by our tests, and can be under half the real one."]}, "run_times": {"this_property": ["r²SCAN relaxation in a fixed cell, 5 runs (3 atoms, 1,690 k-points): from 7 s (1 step) to 12 s (3 steps) on 4 vCPUs (AMD EPYC), summing to 45 s.", "r²SCAN single point with band energies, 3 runs (3 atoms, 384 k-points): from 3 s to 4 s (both of those: bands at 82 k-points) on 4 vCPUs (AMD EPYC), summing to 11 s.", "Together these used 3.7 vCPU-minutes."]}}